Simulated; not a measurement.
{"formula": "Na2MnAuBr6", "space_group": "P1", "property": "refractive index and optical absorption", "method": {"name": "r²SCAN+U+rVV10 by independent particles, moved to HSE06's gap, without excitons, local fields, phonons or spin–orbit coupling", "program": "dft", "known_error": "In our test on PbTe, whose gap spin–orbit coupling nearly closes, this method falsely made it a solar cell of 28% efficiency."}, "notes": ["Spin–orbit coupling, which is left out, may change the gap and this spectrum.", "HSE06 can hold up moments and open a false gap in a compound that is really a metal, as many with one d electron or a mixed valence are.", "The onsets share the error of HSE06's gap. We have no test on such magnets, and in our tests on 44 magnetic insulators of 3d metals HSE06 missed the measured gap by 0.7 eV on average.", "Coordinates of k are in the reciprocal axes of the conventional cell.", "The remaining notes are on the crystal's structure and ground state.", "In our tests on five chlorides and bromides, the gap in r²SCAN with a U was up to 1.5 eV too narrow.", "r²SCAN+U+rVV10 can choose the wrong magnetic order, or give one to a crystal that really has none."], "caution": "Some of these results are doubtful; see the notes after them.", "values": {"refractive_index_at_long_wavelengths": 3.0, "electronic_permittivity": 9.01, "refractive_index_at_589_nm": 1.54, "refractive_index_at_589_nm_by_polarisation": {"at 21° from b": 1.24, "at 56° from c": 1.5, "at 37° from a": 1.87}, "birefringence_at_long_wavelengths": 1.594, "birefringence_at_589_nm": 0.629, "abbe_number": null, "onset_of_direct_absorption_at_1_per_μm_eV": 0.68, "onset_above_band_gap_eV": 0.07, "onset_of_direct_absorption_at_10_per_μm_eV": 0.7, "direct_absorption_at_589_nm_per_μm": 9.2, "efficiency_of_an_ideal_solar_cell_0.5_μm_thick_by_direct_absorption_percent": 19.1}, "structure": {"cell": {"a": 7.082, "b": 6.935, "c": 7.221, "alpha": 65.2, "beta": 63.85, "gamma": 65.12}, "sites": [["Na", "1a", 0, 0, 0], ["Na", "1a", 0.4255, 0.4837, 0.5896], ["Mn", "1a", 0.6549, 0.6854, 0.9433], ["Au", "1a", 0.2316, 0.1313, 0.2422], ["Br", "1a", 0.3172, 0.5576, 0.191], ["Br", "1a", 0.4206, 0.0392, 0.7316], ["Br", "1a", 0.5938, 0.8704, 0.2356], ["Br", "1a", 0.7771, 0.4243, 0.7296], ["Br", "1a", 0.854, 0.306, 0.2478], ["Br", "1a", 1.0007, 0.7973, 0.7222]], "relaxed_in": "r²SCAN+U+rVV10 (U = 1.7 eV on Mn)", "starting_structure": "a calculated one from the Alexandria database"}, "ground_state": {"method": "r²SCAN+U+rVV10", "program": "dft", "energy_above_hull_meV_per_atom": 123, "magnetic_order": "ferromagnetic"}, "notes_on_the_results": {"notes": ["Spin–orbit coupling takes much of r²SCAN+U+rVV10's gap, so this spectrum, which lacks it, may be far from the real one.", "Every transition is moved up by 0.52 eV, which makes the least direct gap 0.68 eV, as in HSE06. The band gap in HSE06 is 0.61 eV, and without phonons nothing is absorbed between the two.", "The transition across r²SCAN+U+rVV10's least direct gap, at the zone-boundary point k = (0, 0.5, 0), is weak: its Kane energy 2|p|²/m is 0.20 eV, as a mean over polarisations. No transition at that point up to 3.0 eV higher has a mean Kane energy of 1 eV. But absorption is strong just above that gap, so the transition across the least direct gap doesn't describe the edge.", "Some polarisation reaches 1 per μm at 0.68 eV, and at 0.79 eV all of them do, a spread of 0.11 eV. The first polarisation lies at 51° from b and the last at 44° from a, 89° apart.", "Up to 8 eV, the mean ε₂, smoothed by 0.1 eV, has 6 peaks, of which the lowest in energy and the most prominent are 13 at 0.8 eV, 4.0 at 1.5 eV, 2.3 at 5.1 eV and 4.1 at 7.1 eV.", "Light of 589 nm lies above the direct gap, so the index there is the real part of a complex one, which we haven't tested and which can change fast with the wavelength. The mean index rises by 0.4089 from 656 to 486 nm, for an Abbe number of 1.3, which doesn't count, since the crystal absorbs at or near those wavelengths.", "Sunlight (AM1.5G) offers 61.9 mA/cm² above the band gap of 0.61 eV, of which a film 500 nm thick on a mirror, with no reflection at its front, absorbs 61.0 by direct transitions. With only the radiative loss of a perfect absorber with that gap, a film's efficiency would be 19.1%. That is as uncertain as the absorption near the edge.", "The shift exceeds the gap that it corrects, so the strength of the absorption near the edge is uncertain. Where that absorption is strong, the index is uncertain too, even at long wavelengths. In a magnet one shift for all transitions is crude, and those within an ion's own shell, which colour many such crystals, are missing. If p, d or f levels of Au form a band edge, spin–orbit coupling mixes them, which can brighten a weak or forbidden transition, though not one that parity forbids, and can shrink the spread between polarisations.", "The remaining notes are on the crystal's structure and ground state.", "The crystal's relaxation moved far from the starting structure."]}, "run_times": {"this_property": ["HSE06 single point with band energies, 3 runs (10 atoms, 3×3×3 k-mesh, spin-polarised): from 51 s to 87 s (both of those: bands at 10 k-points) on 16 vCPUs (Intel Xeon), summing to 3.2 min.", "PBEsol+U single point, 2 runs (10 atoms, 12 k-points, spin-polarised): 13 s each on 4 vCPUs (Intel Xeon).", "PBEsol+U search for the lowest filling of the orbitals (10 atoms, 12 k-points, spin-polarised, light settings): 15 s on 4 vCPUs (Intel Xeon).", "r²SCAN+U+rVV10 single point with independent-particle optics (10 atoms, 192 k-points, 48-point k-mesh for the optics, 104 bands, k·p interpolation between the k-points, spin-polarised): 86 s on 16 vCPUs (Intel Xeon).", "r²SCAN+U+rVV10 single point with independent-particle optics (10 atoms, 192 k-points, 1 k-point for the optics, 19 empty bands, spin-polarised): 78 s on 16 vCPUs (Intel Xeon).", "Together these used 98 vCPU-minutes."]}}